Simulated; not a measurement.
{"formula": "KInS2", "space_group": "C2/c", "property": "a calculation that gave no result", "of": "a U for most anions' p and metals' d shells, and the gap", "method": {"name": "ACBN0, starting from the crystal as relaxed in r²SCAN+rVV10", "program": "Octopus 16.4", "in_general": "ACBN0 gives most anions' p shells and most metals' filled or filling d shells a U, from their Hartree–Fock energy, self-consistently in PBEsol without spin–orbit coupling. Its orbitals aren't orthogonalised, which can change gaps by 1 eV. A magnet starts from its ground state's order, and its orbitals' states aren't searched. On 67 crystals, four magnetic, our tests missed measured gaps by 0.5 eV on average, and by up to 2.4. Our own scripts read the gaps from them."}, "notes": ["Its times may leave out other runs that it had begun."], "structure": {"cell": {"a": 10.991, "b": 10.99, "c": 14.999, "beta": 101.72}, "sites": [["K", "8f", 0.0412, 0.1966, 0.3819], ["K", "8f", 0.2089, 0.4506, 0.1195], ["In", "8f", 0.0992, 0.1827, 0.6549], ["In", "8f", 0.1497, 0.4309, 0.8479], ["S", "4e", 0, 0.4336, 0.25], ["S", "4e", 0, 0.9536, 0.25], ["S", "8f", 0.0443, 0.3146, 0.9494], ["S", "8f", 0.2008, 0.0627, 0.5522], ["S", "8f", 0.2387, 0.1959, 0.2447]], "relaxed_in": "r²SCAN+rVV10", "starting_structure": "a measured one from the Crystallography Open Database"}, "notes_on_the_results": {"notes": ["The calculation was stopped at our limit on time or memory, which doesn't show that ACBN0 fails here."]}, "run_times": {"this_calculation": ["Octopus, PBEsol ACBN0 self-consistent DFT+U ground state, unfinished (32 atoms, 2×2×2 k-mesh, 46×66×88 real-space grid): 5.8 h on 32 vCPUs (Intel Xeon)."]}}